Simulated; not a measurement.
{"formula": "PuH2I3", "space_group": "P-1", "property": "refractive index and optical absorption", "method": {"name": "r²SCAN+rVV10 by independent particles, moved to HSE06's gap, without excitons, local fields, phonons or spin–orbit coupling", "program": "dft", "known_error": "We have no test on magnets, and in our tests on 54 other crystals with direct gaps over 1.2 eV, it missed the refractive index measured below the gap by 3% on average."}, "notes": ["Spin–orbit coupling, which is left out, splits a partly filled f shell, and may change the gap and this spectrum markedly.", "The onsets share the error of HSE06's gap. We have no test on such magnets, and in our tests on four magnetic dioxides of actinides HSE06 missed the measured gap by 0.3 eV on average.", "The remaining notes are on the crystal's structure and ground state.", "A partly filled 5f shell has several states in r²SCAN, and a calculation can end in one that is up to 0.1 eV per atom above the lowest, with another gap and another ranking of the magnetic orders.", "r²SCAN puts the filled 5f levels of plutonium too high and the empty ones too low, so the real gap may be much wider than r²SCAN's, as it was by 1.5 to 2 eV in our tests of three dioxides.", "With spin–orbit coupling a gap in r²SCAN+rVV10 is usually too narrow, so it needn't be nearer the real one than the gap without.", "r²SCAN+rVV10 can choose the wrong magnetic order, or give one to a crystal that really has none."], "caution": "The crystal's structure or ground state is in some doubt; see the notes after the results.", "structure": {"cell": {"a": 7.957, "b": 8.042, "c": 9.241, "alpha": 98.44, "beta": 126.5, "gamma": 105.71}, "sites": [["Pu", "1a", 0, 0, 0], ["Pu", "1d", 0.5, 0, 0], ["H", "2i", -0.0674, 0.3781, 0.6251], ["H", "2i", 0.0312, 0.3891, 0.7254], ["I", "2i", -0.0352, 0.8405, 0.6513], ["I", "2i", 0.3255, 0.8085, 0.1858], ["I", "2i", 0.4503, 0.3353, 0.1573]], "relaxed_in": "r²SCAN+rVV10", "starting_structure": "a calculated one from the Alexandria database"}, "values": {"refractive_index_at_long_wavelengths": 1.91, "electronic_permittivity": 3.63, "refractive_index_at_589_nm": 1.98, "refractive_index_at_589_nm_by_polarisation": {"at 39° from c": 1.89, "at 48° from b": 1.91, "at 3° from a": 2.14}, "birefringence_at_long_wavelengths": 0.179, "birefringence_at_589_nm": 0.247, "abbe_number": null, "onset_of_direct_absorption_at_1_per_μm_eV": 2.81, "onset_above_band_gap_eV": 0.23, "onset_of_direct_absorption_at_10_per_μm_eV": 3.57, "direct_absorption_at_589_nm_per_μm": 0, "efficiency_of_an_ideal_solar_cell_0.5_μm_thick_by_direct_absorption_percent": 6.7}, "ground_state": {"method": "r²SCAN+rVV10", "program": "dft", "energy_above_hull_meV_per_atom": 50, "magnetic_order": "ferromagnetic", "kind_of_order_is_decided_in_this_method": false}, "notes_on_the_results": {"notes": ["Every transition is moved up by 1.78 eV, which makes the least direct gap 2.60 eV, as in HSE06. The band gap in HSE06 is 2.58 eV, and without phonons nothing is absorbed between the two.", "The transition across r²SCAN+rVV10's least direct gap, at Γ, is forbidden or nearly so: its Kane energy 2|p|²/m is under 0.01 eV. No transition at that point up to 3.0 eV higher has a mean Kane energy of 1 eV.", "Some polarisation reaches 1 per μm at 2.76 eV, and at 2.97 eV all of them do, a spread of 0.21 eV. The first polarisation lies at 5° from a and the last at 30° from b, 87° apart.", "Up to 10 eV, the mean ε₂, smoothed by 0.1 eV, has 6 peaks, of which the lowest in energy and the most prominent are 0.66 at 3.0 eV, 1.7 at 3.7 eV, 2.8 at 5.9 eV and 5.8 at 9.1 eV.", "The mean index rises by 0.0820 from 656 to 486 nm, for an Abbe number of 12.0, which doesn't count, since the crystal absorbs at or near those wavelengths.", "Sunlight (AM1.5G) offers 5.3 mA/cm² above the band gap of 2.58 eV, of which a film 500 nm thick on a mirror, with no reflection at its front, absorbs 3.2. With only the radiative loss of a perfect absorber with that gap, a film's efficiency would be 6.7%. That is as uncertain as the absorption near the edge.", "The shift exceeds the gap that it corrects, so the strength of the absorption near the edge is uncertain. Where that absorption is strong, the index is uncertain too, even at long wavelengths. In a magnet one shift for all transitions is crude, and those within an ion's own shell, which colour many such crystals, are missing. Local fields would lower the index and the absorption most for light polarised perpendicular to its chains. With Pu, spin–orbit coupling could lower the edge by anything from almost nothing to about 1.2 eV, and no value from this spectrum is corrected for that. If p, d or f levels of Pu and I form a band edge, spin–orbit coupling mixes them, which can brighten a weak or forbidden transition, though not one that parity forbids, and can shrink the spread between polarisations. r²SCAN+rVV10 misplaces the f levels of Pu, so the transitions from or to them are unreliable.", "The remaining notes are on the crystal's structure and ground state.", "The crystal's relaxation moved far from the starting structure.", "The ground state's moments on plutonium are the spins alone, without the orbital moments that spin–orbit coupling brings. The real moments on plutonium, and their order, may be quite different, or they may vanish.", "The magnetic order is undecided, since the lowest states are too close to rank with confidence."]}, "run_times": {"this_property": ["HSE06 single point with band energies, 2 runs (12 atoms, 3×3×3 k-mesh, bands at 8 k-points, spin-polarised): 13 to 64 min each on 16 vCPUs.", "PBEsol+U single point, 2 runs (12 atoms, 8 k-points, spin-polarised): 33 s to 2.7 min each on 4 vCPUs (Intel Xeon).", "PBEsol+U search for the lowest filling of the orbitals (12 atoms, 8 k-points, spin-polarised, light settings): 6.4 min on 4 vCPUs (Intel Xeon).", "r²SCAN+rVV10 single point with independent-particle optics (12 atoms, 120 k-points, 96 empty bands, k·p interpolation between the k-points, spin-polarised): 23 min on 32 vCPUs (Intel Xeon).", "r²SCAN+rVV10 single point with independent-particle optics (12 atoms, 120 k-points, 1 k-point for the optics, 45 empty bands, spin-polarised): 2.6 min on 16 vCPUs (AMD EPYC).", "Together these used 34 vCPU-hours."]}}